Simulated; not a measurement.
{"formula": "MgP2", "space_group": "P4_32_12", "property": "point defect", "of": {"defect": "As on P's site", "site": ["P", "8b", 0.196, 0.7199, 0.436]}, "method": {"name": "HSE06 supercell at one k-point, with the atoms held where r²SCAN left them after a search in PBEsol, and corrected for its size", "program": "VASP 6.6.1, with our DFT code for the band gap and the permittivities, and pydefect 0.10.1 for the correction"}, "notes": ["VASP then ran HSE06 on one of the defect's structures and on the perfect cell, with the atoms held. Those are the states that were stable in r²SCAN or might become so, and the hybrid hasn't tested any other charge. The valence-band top is the perfect cell's highest level, moved by r²SCAN's step from its k-point to the true top, and the gap of 2.2 eV is HSE06's by our DFT code.", "An electron that might trap itself beside it wasn't sought. Only the nearest neighbours are listed, so longer bonds may be left out.", "The remaining notes are on the crystal's structure and ground state.", "The gap in r²SCAN is typically 20 to 30% too narrow, by our tests."], "values": {"host_band_gap_eV": 2.15, "stable_charges": [0], "transition_levels": []}, "structure": {"cell": {"a": 5.31, "c": 19.639}, "sites": [["Mg", "8b", 0.1256, 0.3535, 0.1991], ["P", "8b", 0.0191, 0.0225, 0.6272], ["P", "8b", 0.196, 0.7199, 0.436]], "relaxed_in": "r²SCAN", "starting_structure": "a guess, made by putting other elements into another crystal's structure, and relaxing or resizing it with learned potentials"}, "ground_state": {"method": "r²SCAN", "program": "our DFT code", "energy_above_hull_meV_per_atom": 60, "magnetic_order": "none"}, "notes_on_the_results": {"notes": ["Charges from +2 to −2 were calculated, in a supercell of 96 atoms whose images lie 10.6 Å apart. There, at one mean-value k-point, away from Γ, VASP relaxed 18 defect structures with PBEsol, and then, with r²SCAN, the best at each charge that the defect held. A relaxation stops, often at its first step in the second functional, once it is predicted to gain under 4 meV more in the first or 8 meV in the second, and that gain is counted. One that runs out of steps may have up to 50 meV left. The size correction (after Kumagai and Oba) uses a static permittivity of 8.1 to 8.8 by axis. Of two sites it is on the one that is lowest at a charge of 0, by 0.01 eV in PBEsol. Its other charges were started only there, and on another site its levels may differ.", "The defect is neutral at every Fermi level, with no level found in the gap. No positive state was found to be stable in the gap. No negative state was found to be stable in the gap.", "Counting from the valence-band top, the study from r²SCAN's energies, in the same gap, has no level in the gap.", "At a charge of 0, it has 2 P at 2.29 to 2.33 Å and 2 Mg at 2.61 to 2.66 Å, where P had 2 P at 2.17 to 2.22 Å and 2 Mg at 2.55 to 2.60 Å."], "on_the_method": {"known_error": "This sort of defect wasn't checked systematically, but donors' levels deeper than 0.1 eV were 0.3 eV from measured ones on average, and anion vacancies' 0.5 eV."}}, "run_times": {"this_property": ["Our DFT code, r²SCAN single point (24 atoms, 18 k-points): 14 s on 4 vCPUs (AMD EPYC).", "Our DFT code, HSE06 single point with band energies (24 atoms, 18 k-points, bands at 3 k-points): 2.5 min on 16 vCPUs (Intel Xeon).", "Our DFT code, r²SCAN single point with band energies (24 atoms, 36 k-points, bands at 4 k-points): 16 s on 4 vCPUs (AMD EPYC).", "Our DFT code, r²SCAN DFPT Γ-point phonons, permittivity and Born charges with their ground state (24 atoms, 32 k-points, further k-points of its own for the field's response): 2.0 min on 16 vCPUs (AMD EPYC).", "pydefect, finite-size charge corrections, 14 runs: 2 to 3 s each on 4 vCPUs (AMD EPYC), summing to 41 s.", "Its runs, timed or not, include those on the perfect crystal, and the semilocal search for the defect's structures."]}}